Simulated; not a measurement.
{"formula": "MgS", "space_group": "Fm-3m", "property": "relaxed structure and ground state", "method": {"name": "r²SCAN+rVV10", "program": "dft", "in_general": "The crystal is relaxed with density functional theory in a plane-wave PAW code, using r²SCAN+rVV10, with spin. That is r²SCAN, a meta-GGA functional, with the nonlocal rVV10 term for dispersion forces. DFT starts from a learned potential's guess (PET-MAD or PET-OMat) where that lies near the starting structure, and from the starting structure too where the guess goes far. A few collinear magnetic orders are tried wherever a moment survives, and the relaxation keeps the starting symmetry unless such an order lowers it. All this is at 0 K, for perfectly ordered crystals, without zero-point energy, spin–orbit coupling or a Hubbard U."}, "values": {"volume_Å3_per_atom": 17.47, "density_g_per_cm3": 2.68, "formation_energy_eV_per_atom": -1.699, "cohesive_energy_eV_per_atom": 4.15, "band_gap_eV": 3.45, "least_direct_gap_eV": 4.67, "magnetic_order": "none"}, "structure": {"cell": {"a": 5.19}, "sites": [["Mg", "4a", 0, 0, 0], ["S", "4b", 0.5, 0.5, 0.5]], "relaxed_in": "r²SCAN+rVV10", "starting_structure": "a measured one from the Crystallography Open Database", "before_relaxation": {"space_group": "Fm-3m", "cell": {"a": 5.203}, "sites": [["Mg", "4a", 0, 0, 0], ["S", "4b", 0.5, 0.5, 0.5]]}}, "measured": ["Measured at an unlisted temperature: a = 5.203 Å (Wyckoff, Crystal Structures, volume 1, 1963; COD 9008672). The relaxed volume is 0.8% smaller."], "notes_on_the_results": {"notes": ["Relaxed MgS: space group Fm-3m, 2 atoms in the primitive cell, 17.47 Å³ per atom, 2.68 g/cm³", "Neighbours: Mg has 6 S at 2.59 Å [MgS₆ octahedron]. S has 6 Mg at 2.59 Å. The shortest Mg–Mg distance is 3.67 Å.", "Formation energy: −1.699 eV per atom, from hcp Mg (space group P6_3/mmc) and orthorhombic S₈ (space group Fddd).", "Cohesive energy: 4.15 eV per atom, from free atoms. The elements' own are Mg 1.82, S 3.08. The calculated values leave out spin–orbit coupling.", "Magnetism: no moments survive from a start with parallel spins.", "Band gap (r²SCAN+rVV10): 3.45 eV, indirect, from Γ to X. The least direct gap is 4.67 eV, at Γ."]}, "run_times": {"this_calculation": ["r²SCAN+rVV10 single point, 2 runs (2 atoms): 3 s (6×6×6 k-mesh, spin-polarised) and 4 s (10×10×10 k-mesh) on 4 vCPUs (Intel Xeon).", "r²SCAN+rVV10 relaxation (2 atoms, 6×6×6 k-mesh, 4 steps): 9 s on 4 vCPUs (Intel Xeon).", "r²SCAN+rVV10 single point with band energies, 3 runs (2 atoms, 6×6×6 k-mesh): from 2 s (bands at 68 k-points) to 2 s (bands at 11 k-points) on 4 vCPUs (AMD EPYC), summing to 6 s.", "Together these used 88 vCPU-seconds."]}}